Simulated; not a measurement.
{"formula": "ZrRh6In5", "space_group": "Cmmm", "property": "optical response and colour of a metal", "method": {"name": "r²SCAN", "program": "dft", "known_error": "In our tests on 21 metals, its reflectance near 633 nm missed the measured one by 4 percentage points in the median, but by 19 to 28 in copper, TiN and AuAl₂, and in an earlier test by 38 in VN."}, "notes": ["The spectrum is that of independent particles, without local fields or spin–orbit coupling. The free electrons' damping isn't calculated, but taken as 0.1 eV. The transitions between bands are smeared by 0.1 eV, and their lifetimes, which would smooth peaks and dips, are left out.", "A reflectance is a flat surface's at normal incidence, and the colour is that of its mirror reflection in daylight. They and ε are means over polarisations. The film is free-standing and has that mean ε, and the sunlight is AM1.5G. The sphere is far smaller than the wavelength, and a value for a range is a mean over photon energy.", "The lowest plasmon is taken as the first energy at which ε₁ rises through zero with an ε₂ under 2, or under 5 if that zero is sharp. The strongest peak of energy loss can lie far higher. Over 8 eV ε₁ often grazes zero, so the plasmon can be many eV wide, and another zero could have counted. Its energy hasn't been tested against measurement."], "structure": {"cell": {"a": 4.419, "b": 13.262, "c": 6.801}, "sites": [["Zr", "2a", 0, 0, 0], ["Rh", "4l", 0, 0.5, 0.2493], ["Rh", "8n", 0, 0.1663, 0.2494], ["In", "2d", 0, 0, 0.5], ["In", "4i", 0, 0.3335, 0], ["In", "4j", 0, 0.3343, 0.5]], "relaxed_in": "r²SCAN", "starting_structure": "a calculated one from the Alexandria database"}, "values": {"unscreened_plasma_energy_of_free_electrons_eV": 3.7, "least_unscreened_plasma_energy_over_polarisations_eV": 2.89, "polarisation_of_plasmon_and_onset": "along c", "lowest_plasmon_eV": 12.26, "interband_onset_eV": null, "reflectance_percent": {"450 nm": 52, "550 nm": 50, "633 nm": 50, "650 nm": 50}, "permittivity_at_633_nm": {"ε1": 5.7, "ε2": 19}, "interband_ε2": {"0.5 eV": 33, "0.75 eV": 23, "1 eV": 26, "1.25 eV": 25, "1.5 eV": 20, "2 eV": 19, "3 eV": 13, "5 eV": 8.9}, "colour_CIELAB": {"L*": 76, "a*": -1, "b*": -1, "C*": 1}, "sunlight_absorbed_by_an_opaque_piece_percent": 47, "daylight_through_a_10_nm_film_percent": 23, "width_of_hyperbolic_range_eV": 0.0, "absorption_of_a_small_sphere_in_water_um2_per_um3": {"400 to 700 nm": 14, "700 to 1350 nm": 5.4}, "mean_interband_ε2_from_800_to_2500_nm": 25}, "ground_state": {"method": "r²SCAN", "program": "dft", "energy_above_hull_meV_per_atom": 0, "magnetic_order": "none"}, "notes_on_the_results": {"notes": ["The free electrons' plasma energy is 3.70 eV (3.1 along a, 2.9 along b and 4.8 along c). The plasmon is given for light polarised along c, where the crystal conducts best. That polarisation's ε₁ first rises through zero at 0.98 eV, but with an ε₂ of 29 that is too damped to count as a plasmon. The lowest zero that is sharp, or has little loss, is the plasmon at 12.26 eV.", "For light polarised along c, the ε₂ of the transitions between bands is already over 1 at 0.3 eV, the lowest energy that is looked at, so no onset is given. A clear window, in which it stays under 1 just above the plasmon, is looked for only where the plasmon lies under 5 eV.", "At 633 nm, depending on the polarisation, it reflects 48% along a, 51% along b and 51% along c, a contrast of 2 points by the unrounded values.", "The absorption of a small sphere of it in water has no strong, clear peak between 0.5 and 5 eV, but rises to 51 μm² per μm³ by 5 eV. The sphere's plasmon needs ε₁ near −3.5 and a small ε₂.", "From 4.54 eV to 6.38 eV, ε₁ is negative for one polarisation and positive for another, and that is the widest of several such stretches. But to count as hyperbolic it has to be larger in size than ε₂ in both, and no such range is 0.05 eV wide. Within that stretch it comes nearest at 5.81 eV, where ε is 0.91 + 8.0i along a, 0.09 + 8.6i along b and −0.80 + 7.1i along c."]}, "run_times": {"this_property": ["r²SCAN single point with independent-particle optics (12 atoms, 320 k-points, 80-point k-mesh for the optics, 186 bands, k·p interpolation between the k-points): 2.2 min on 4 vCPUs (AMD EPYC)."]}}